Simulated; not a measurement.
{"molecule": "Cu(NH2)2", "what": "The cross section and rate for the ionisation of diamidocopper by electrons, with its polarisability, in the gas", "formula": "H4CuN2", "ligands": {"NH2": "amido"}, "about": "Each species is calculated as one molecule in vacuum, in its lowest form found. Molecules are chosen to fill series, and some have never been made.", "series": ["The ions of M(NH2)2, in the gas", "The ions of Cu(NH2)X, in the gas", "The ions of CuX2, in the gas", "The ions of CuF₂₋ₙ(NH2)ₙ, in the gas", "The ions of CuCl₂₋ₙ(NH2)ₙ, in the gas", "The ions of Cu(NH2)₂₋ₙ(acac)ₙ, in the gas"], "method": {"structure": "The lowest form found of the neutral, a doublet, from starts that the learned potential OrbMol-v2 proposed. It was relaxed in ωB97X-D3(BJ), in PySCF.", "cross_section": "The binary-encounter-Bethe (BEB) model of Kim and Rudd (Phys. Rev. A 50, 3954), a formula with no fitted constant, on the binding and kinetic energies of Hartree–Fock orbitals from PySCF 2.15.1. Those are in def2-TZVP. The level with the largest share (57%) of the orbital that ωB97X-D3(BJ)'s ion lacks is moved to ωB97M-V's vertical ionisation energy, as is any that lies above that, and the others keep Hartree–Fock's energies, which are often too deep. The rates depend strongly on those levels, so they're rougher than the peak. It's the total over all the ions that a collision gives, but leaves out excitation followed by autoionisation. Orbitals of like energies are listed together. Atoms beyond Ne have that basis uncontracted, and SBKJC core potentials, after Huo and Kim (Chem. Phys. Lett. 319, 576). Ionisation from those cores is left out.", "on_G₀W₀'s_levels": "The same sum, on ωB97X-D3(BJ)'s orbitals in that basis, with their binding energies from PySCF's G₀W₀ (density-fitted, by analytic continuation), and with no level moved. Each estimates a band of the photoelectron spectrum, without spin–orbit coupling, though beyond about 20 eV a real band often breaks up into satellites. Levels that DFT puts deeper than 40 eV only keep DFT's energies, and are marked so. A level's make-up is Löwdin's, in the free atoms' orbitals. Each spin has levels of its own, which only roughly stand for the ion's multiplets.", "dipole_and_polarisability": "ωB97M-V without its VV10 term, in PySCF, with all electrons in x2c-TZVPPall and diffuse functions. The polarisability is the electronic part alone, from the dipole in small static fields."}, "checks_against_measurements": ["On 1 measured peak cross section of a transition metal's compound, BEB on Hartree–Fock's levels is off by 0.30 Å² (2.0%), but that is too few to judge. BEB on G₀W₀'s levels is off by 9.7%.", "The rates, and the cross sections away from the peak, aren't checked.", "On 23 measured first photoelectron bands of transition metals' compounds (mostly closed shells), G₀W₀ is off by a mean of 0.25 eV (2.6%) and at most 0.7 eV, which passes the limit of 5% that was set beforehand. Their deeper levels aren't checked.", "On 16 measured polarisabilities (of hydrides, halides, three metallocenes and OsO4), ωB97M-V is off by a mean of 0.31 Å³ (3.6%), which passes the limit of 6% that was set beforehand, as do its trends. It had no case like this one, so this counts as unchecked."], "doubts": ["Some of these results are doubtful; see the notes after them."], "vertical_ionisation_energy_eV": {"ωB97M-V": 8.11, "PBE0-D3(BJ)": 8.08, "r²SCAN-D4": 8.05, "B2GP-PLYP-D3(BJ)": 7.29, "CCSD(T)": 8.02}, "Hartree–Fock_orbitals_[binding_eV,kinetic_eV,electrons]": [[9.8, 51.3, 1, "moved to the ionisation energy"], [9.9, 36.7, 1], [10.2, 44.9, 1], [10.6, 38.7, 1], [13.3, 89.0, 1], [13.5, 43.8, 2], [13.6, 78.3, 1], [15.8, 93.1, 1], [16.1, 67.6, 1], [16.6, 34.6, 2], [18.0, 245.6, 1], [18.3, 269.5, 1], [18.9, 212.2, 1], [19.6, 267.8, 2], [20.0, 232.8, 2], [20.6, 230.9, 1], [22.2, 276.3, 1], [29.2, 51.2, 3], [29.7, 54.4, 1], [94.9, 138.4, 2], [97.3, 138.4, 2], [100.1, 139.9, 2], [144.8, 72.6, 1], [148.0, 73.1, 1], [421.9, 601.9, 4]], "BEB_cross_section_Å²": {"10 eV": 0.157, "12 eV": 0.606, "15 eV": 1.41, "20 eV": 2.93, "30 eV": 5.22, "50 eV": 7.36, "70 eV": 7.99, "100 eV": 8.03, "200 eV": 6.87, "500 eV": 4.41, "1000 eV": 2.81}, "its_peak": {"eV": 86, "Å²": 8.08}, "BEB_rate_coefficient_for_Maxwellian_electrons_m³_per_s": {"kT = 2 eV": {"value": 3e-16, "with_the_methods'_highest_and_lowest_ionisation_energies": [3e-16, 4.2e-16]}, "kT = 3 eV": {"value": 2e-15, "with_the_methods'_highest_and_lowest_ionisation_energies": [2e-15, 2.4e-15]}, "kT = 5 eV": {"value": 1.1e-14, "with_the_methods'_highest_and_lowest_ionisation_energies": [1.1e-14, 1.3e-14]}, "kT = 10 eV": {"value": 5.5e-14, "with_the_methods'_highest_and_lowest_ionisation_energies": [5.5e-14, 5.8e-14]}}, "on_G₀W₀'s_levels": {"G₀W₀_levels_[binding_eV,kinetic_eV,electrons,make-up]": [[8.4, 37.4, 1, "97% N 2p"], [8.8, 88.6, 1, "88% N 2p"], [9.7, 167.0, 1, "55% Cu 3d, 21% Cu 4s"], [9.9, 41.5, 1, "99% N 2p"], [10.1, 165.6, 1, "53% Cu 3d, 23% N 2p"], [10.2, 138.6, 1, "54% Cu 3d, 45% N 2p"], [10.8, 250.9, 1, "90% Cu 3d"], [11.1, 264.6, 2, "99% Cu 3d"], [11.3, 251.7, 1, "89% Cu 3d"], [11.6, 268.6, 2, "100% Cu 3d"], [12.5, 46.6, 2, "84% N 2p"], [12.6, 234.5, 1, "88% Cu 3d"], [14.8, 110.7, 2, "52% N 2p, 38% Cu 3d"], [15.9, 36.0, 2, "65% N 2p, 32% H 1s"], [16.0, 52.1, 2, "60% N 2p, 29% H 1s"], [25.4, 51.4, 2, "64% N 2s, 30% H 1s"], [25.9, 52.3, 2, "64% N 2s, 30% H 1s"], [80.6, 137.8, 6, "100% Cu 3p", "DFT's"], [124.5, 72.3, 2, "99% Cu 3s", "DFT's"], [391.4, 601.5, 4, "100% N 1s", "DFT's"]], "BEB_cross_section_Å²": {"10 eV": 0.209, "12 eV": 0.76, "15 eV": 1.82, "20 eV": 3.69, "30 eV": 6.31, "50 eV": 8.74, "70 eV": 9.5, "100 eV": 9.64, "200 eV": 8.44, "500 eV": 5.56, "1000 eV": 3.58}, "its_peak": {"eV": 90, "Å²": 9.66}, "BEB_rate_coefficient_for_Maxwellian_electrons_m³_per_s": {"kT = 2 eV": 3.8e-16, "kT = 3 eV": 2.6e-15, "kT = 5 eV": 1.4e-14, "kT = 10 eV": 6.7e-14}, "agreement": "Its first level, at 8.37 eV, is 3% above ωB97M-V's vertical ionisation energy. Its peak is 20% above that on Hartree–Fock's levels, and its rate at kT = 3 eV is 26% above theirs."}, "in_ωB97M-V": {"dipole_moment_D": 0.0, "mean_polarisability_Å³": 10.6}, "atoms_in_ωB97X-D3(BJ)_Å": "Cu 0.000 0.000 0.000; N 0.540 0.023 -1.689; H 1.138 -0.666 -2.121; H 0.299 0.726 -2.374; N -0.534 -0.030 1.691; H -1.131 0.655 2.131; H -0.289 -0.738 2.368", "notes_on_the_results": {"doubts": ["The double hybrid lies 0.77 eV outside the other functionals' range for the vertical ionisation energy. Either side may be wrong, as where one determinant describes a species badly.", "In ωB97M-V, Cu(NH2)2⁺ at the neutral's structure is a mixture of spins (⟨S²⟩ is 0.91, against 0.00 for a pure singlet), and no energy is corrected for that."]}, "run_times": ["ωB97X-D3(BJ) relaxations of a neutral species, with its vibrations, and its single points in four functionals and with spin–orbit coupling, and its ions at that structure, its Hartree–Fock orbitals and its dipole in small fields, in PySCF (7 atoms): 537 s on 4 vCPUs (AMD EPYC).", "ωB97X-D3(BJ) single points of a neutral and its cation, with the neutral's Hartree–Fock orbitals and G0W0 levels, in PySCF (7 atoms): 67 s on 4 vCPUs (Intel Xeon)."]}